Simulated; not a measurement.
{"fragment": "CH2CHCHC", "formula": "C4H4", "face": "NbSi₂(10-12)", "about": "Part of a network of reactions for the thermal atomic layer deposition of NbSi2 on itself. The slab was cut from the crystal at rev-vdW-DF2's lattice (a = 4.810, c = 6.607 Å), and is 7.6 Å thick, with its lowest 52% of atoms held and Si outermost. In rev-vdW-DF2 it had the lowest surface energy, by only 1 to 3%, of 24 endings of 6 low-index faces that aren't polar, each in its smallest cell, at chemical potentials midway between those of the film's equilibria with its two neighbouring solids. In rev-vdW-DF2's tests of this slab with Cl, CO and an adatom, a finer k-mesh than the energies' moved an energy of adsorption by up to 0.006 eV (0.5%), a wider cell (where the site was the same) by 0.01 eV (1.0%), and more held layers by 0.03 eV (2.5%), where the percentages are of those energies' mean size.", "method": "Plane-wave PAW DFT. rev-vdW-DF2 made the structures and vibrations, from starts that learned potentials proposed, and r²SCAN+rVV10, optB88-vdW and RPBE are single points on those structures. optB88-vdW is close kin to rev-vdW-DF2, so their agreement shows little, and RPBE has no dispersion, so it binds large fragments too weakly. A star marks what is adsorbed. Each fragment is alone in its cell on a clean face, where a film that grows is crowded and rough. Energies are electronic, with no zero-point energy unless they say so. The slab is Nb27Si60, with its lowest 45 atoms held, in a cell of 1.53 nm² by 25 Å, with a dipole correction. Its k-mesh is 2×2 shifted for structures and 3×3 shifted for energies, which are extrapolated from a Gaussian smearing of 0.2 eV. Each energy had a search for lower electronic states. rev-vdW-DF2's also tested for a magnet, and the other methods have spin only where it found one. Free molecules and solids were relaxed in rev-vdW-DF2 too, in cells and meshes of their own, and each method has one cutoff for them and the slab. Atoms count as bonded within 1.22 times the sum of their covalent radii plus 0.1 Å, and hollows of different stacking aren't told apart. Wavenumbers are with the slab held still, so by the reduced mass the stretch of a bond to one of its atoms is too low, by up to about half where that atom is much the lighter.", "search": "The learned potential PET-MAD relaxed 56 starts, which were made by docking it at random sites. It then tried 32 changes to the lowest. Another learned potential relaxed 96 more starts. DFT relaxed 5 of the proposed structures.", "known_errors": ["Against 9 binding energies of H, O and small molecules on Ru, Rh and Ir, derived from measurements, the mean absolute error was 0.33 eV (29% of the mean size) in rev-vdW-DF2, 0.49 (43%) in r²SCAN+rVV10, 0.33 (29%) in optB88-vdW and 0.29 (25%) in RPBE. In rev-vdW-DF2, all of them were too strong. RPBE's error is mostly that of NH₃ and two alkanes, which it binds too weakly or not at all. In rev-vdW-DF2, 7 differences between them of over 0.2 eV (0.61 on average) were 25% off, and 100% had the right sign. So rev-vdW-DF2 missed our pass mark (0.2 eV and 25%, with differences under 50% off and 85% right in sign). Trends between faces are barely tested. No measured case had a halogen, a precursor or a large ligand, or was on Mo or a compound.", "A random 75 early fragments were searched again, about three times as hard and from another seed. In rev-vdW-DF2 that found a state over 0.1 eV lower (3% of a mean formation energy) in 6 of them, by at most 0.8 eV. The larger ones among them had had about 50 to 65 starts on PET-MAD, where later ones have 112."], "first_starts_that_became_something_else_on_PET-MAD": {"cyclo[CCH(CH2)CH]*": 1}, "formation_energy_eV": {"reaction": "4 CH4(g) → CH2CHCHC* + 6 H2(g)", "rev-vdW-DF2": 3.68, "r²SCAN+rVV10": 4.23, "optB88-vdW": 3.68, "RPBE": 5.13, "range": "1.45 eV, 35% of their mean size (0.55 eV without RPBE)", "signs": "agree"}, "in_rev-vdW-DF2": {"bonded": "C to 2 Nb and 1 Si; C to 1 Nb (×2); C to 1 Si", "bonds_to_the_slab_Å": {"C1–Si(s)": [1.82], "C1–Nb(s)": [2.2, 2.29], "C2–Nb(s)": [2.42], "C4–Nb(s)": [2.63], "C6–Si(s)": [1.93]}, "own_bonds_Å": {"C1–C2": 1.42, "C2–H3": 1.1, "C2–C4": 1.4, "C4–H5": 1.09, "C4–C6": 1.49, "C6–H7": 1.1, "C6–H8": 1.1}, "bader_charge_e": -2.05, "bader_charges_e": {"C1": -1.34, "C2": -0.09, "H3": 0.03, "C4": -0.13, "H5": 0.04, "C6": -0.61, "H7": 0.04, "H8": 0.03}, "work_function_eV": {"clean": 4.98, "with_it": 4.67}, "d_band_centre_of_the_bonded_atoms_when_clean_eV": 0.62, "largest_move_of_a_slab_atom_Å": 0.26, "poses_and_their_eV_above_it_on_the_structures_mesh": [["C to 2 Nb and 1 Si; C to 1 Nb (×2); C to 1 Si", 0.0], ["C to 2 Nb and 1 Si; C to 1 Nb (×2); C to 1 Si", 0.02], ["C to 1 Nb and 2 Si; C to 1 Nb and 1 Si; H to 1 Nb", 0.18], ["C to 1 Nb and 2 Si; C to 1 Si", 0.38], ["C to 2 Nb and 1 Si; C to 1 Nb; C to 1 Si (×2)", 0.39]], "structure_Å": "C1 0.00 0.00 0.65; C2 -1.11 0.61 1.30; H3 -1.94 -0.06 1.60; C4 -1.36 1.98 1.40; H5 -2.37 2.27 1.68; C6 -0.34 3.08 1.43; H7 -0.67 3.90 2.08; H8 0.64 2.73 1.78; Nb(s) -1.00 1.13 -1.07; Nb(s) 0.39 -1.69 -0.70; Si(s) 1.58 0.72 0.13; Si(s) -0.06 3.77 -0.36"}, "run_times": ["a search for a fragment's poses with the learned potential PET-MAD (95 atoms): 374 s on 16 vCPUs (AMD EPYC).", "relaxations with a learned potential, and not DFT (95 atoms): 26 s on one shared H100.", "rev-vdW-DF2 relaxation of a slab, 6 runs (87 to 95 atoms): 33 to 121 s each on 16 vCPUs (AMD EPYC).", "rev-vdW-DF2 single point on a slab, with a search for lower electronic states, 3 runs (87 to 95 atoms): 16 to 194 s each on 16 vCPUs (AMD EPYC).", "r²SCAN+rVV10 single point on a slab, with a search for lower electronic states, 2 runs (87 to 95 atoms): 89 to 120 s each on 16 vCPUs (AMD EPYC).", "optB88-vdW single point on a slab, with a search for lower electronic states, 2 runs (87 to 95 atoms): 48 to 50 s each on 16 vCPUs (AMD EPYC).", "RPBE single point on a slab, with a search for lower electronic states, 2 runs (87 to 95 atoms): 24 to 29 s each on 16 vCPUs (AMD EPYC).", "rev-vdW-DF2 force constants of an adsorbate by finite differences in the DFT code, 2 runs (95 atoms): 300 to 390 s each on 16 vCPUs (AMD EPYC)."]}